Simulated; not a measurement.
{"formula": "Li2SiF6", "space_group": "P321", "property": "Seebeck coefficient against doping and temperature", "of": {"carriers": "holes"}, "method": {"name": "Boltzmann equation at a constant relaxation time, on r²SCAN's bands with spin–orbit coupling", "program": "The DFT code and BoltzTraP2 26.3.1", "known_error": "In our only tests with gaps over 1 eV in r²SCAN, on three oxides and TiCoSb, whose gaps reach 2.2 eV, it fell short of all 14 measured coefficients, typically by a third."}, "notes": ["BoltzTraP2 interpolated the bands from 39 k-points that symmetry leaves distinct, and misses further points near the edges by about 2 meV.", "Each mass is that of one parabolic band with as many holes and the same conductivity or Seebeck coefficient.", "The values without an axis are for grains of all orientations side by side.", "While one sign of carrier conducts, the coefficient depends on how the relaxation time changes with energy, and not on its length. The second set of values has scattering in proportion to the density of states, which in doped crystals missed measurements by more, nearly always falling short, and sometimes had the wrong sign.", "Doping only moves the Fermi level in the static crystal's bands, which is crude at 10²¹ per cm³. Phonon drag and polarons are left out, and whether the crystal can be so doped or so heated isn't calculated.", "The remaining notes are on the crystal's structure and ground state.", "The gap of a halide in r²SCAN is typically 25 to 35% too narrow, by our tests."], "caution": "Some of these results are doubtful; see the notes after them.", "values": {"net_doping_per_cm3": [1e+18, 1e+19, 1e+20, 1e+21], "seebeck_coefficient_microvolt_per_K": {"300 K": [847, 649, 450, 253], "600 K": [894, 696, 497, 298], "900 K": [922, 724, 526, 327]}, "seebeck_coefficient_with_scattering_by_density_of_states_microvolt_per_K": {"300 K": [774, 575, 378, 193], "600 K": [870, 672, 474, 278], "900 K": [928, 730, 532, 335]}, "seebeck_coefficient_by_axis_microvolt_per_K": {"a": {"300 K": [841, 642, 444, 247], "600 K": [889, 690, 492, 293], "900 K": [916, 718, 519, 320]}, "c": {"300 K": [860, 661, 463, 265], "600 K": [903, 704, 506, 307], "900 K": [932, 735, 536, 338]}}, "conductivity_over_relaxation_time_1e18_per_ohm_m_s": {"300 K": [0.0013, 0.013, 0.13, 1.3], "600 K": [0.00076, 0.0076, 0.076, 0.74], "900 K": [0.00053, 0.0053, 0.053, 0.52]}, "conductivity_over_relaxation_time_by_axis_1e18_per_ohm_m_s": {"a": {"300 K": [0.0013, 0.013, 0.13, 1.2], "600 K": [0.00073, 0.0073, 0.073, 0.7], "900 K": [0.0005, 0.005, 0.05, 0.48]}, "c": {"300 K": [0.0013, 0.013, 0.13, 1.3], "600 K": [0.00083, 0.0083, 0.083, 0.8], "900 K": [0.0006, 0.006, 0.06, 0.59]}}, "fermi_level_below_the_valence_band_top_eV": {"300 K": [-0.2, -0.14, -0.08, -0.02], "600 K": [-0.45, -0.34, -0.22, -0.09], "900 K": [-0.72, -0.55, -0.37, -0.19]}, "conductivity_mass_in_electron_masses": {"300 K": [21, 21, 21, 23], "600 K": [37, 37, 37, 38], "900 K": [53, 53, 53, 54]}, "seebeck_mass_in_electron_masses": {"300 K": [15, 15, 15, 15], "600 K": [11, 11, 11, 11], "900 K": [9.2, 9.2, 9.2, 9.1]}, "highest_power_factor_over_relaxation_time_1e10_W_per_m_K2_s": {"300 K": 8.0, "600 K": 6.6, "900 K": 5.6}, "doping_at_that_power_factor_per_cm3": {"300 K": 1e+21, "600 K": 1e+21, "900 K": 1e+21}, "seebeck_coefficient_at_that_power_factor_microvolt_per_K": {"300 K": 253, "600 K": 298, "900 K": 327}, "gap_of_these_bands_eV": 9.58}, "structure": {"cell": {"a": 8.164, "c": 4.505}, "sites": [["Li", "3e", 0.3681, 0, 0], ["Li", "3f", 0.7028, 0, 0.5], ["Si", "1a", 0, 0, 0], ["Si", "2d", "1/3", "2/3", 0.5114], ["F", "6g", 0.0943, 0.197, 0.7869], ["F", "6g", 0.1372, 0.5823, 0.7261], ["F", "6g", 0.2261, 0.4697, 0.2972]], "relaxed_in": "r²SCAN", "starting_structure": "a calculated one from the Materials Project"}, "ground_state": {"method": "r²SCAN", "program": "dft", "energy_above_hull_meV_per_atom": 0, "magnetic_order": "none"}, "notes_on_the_results": {"notes": ["The holes are so heavy that they may hop rather than move in bands, which the calculation assumes.", "The bands have a gap of 9.58 eV, against a gap of 9.58 eV without spin–orbit coupling.", "Within 0.3 eV of their top, the valence bands have maxima at Γ (one valley, shared by 3 bands), at Γ (one valley, 0.08 eV lower), at a point near k = (0, 0, 0.1) (2 valleys, 0.10 eV lower), at Γ (one valley, 0.14 eV lower) and further off at other points. Here k is in the reciprocal axes of the conventional cell. Valleys with a barrier of under 15 meV between them count as one.", "The highest power factor is sought among the dopings of 10¹⁷ to 10²¹ per cm³ that give the coefficient the carriers' own sign, and leave the Fermi level within 0.5 eV of the gap. At 300, 600 and 900 K it is still rising at one of those limits."]}, "run_times": {"this_property": ["r²SCAN+SOC single point with band energies, 2 runs (27 atoms, 36 k-points): 43 s (bands at 27 k-points) and 49 s (bands at 36 k-points) on 16 vCPUs (Intel Xeon).", "BoltzTraP2, band interpolation and Boltzmann transport (27 atoms, 48 bands, 39 irreducible k-points): 6 s on 4 vCPUs (AMD EPYC).", "BoltzTraP2, band interpolation and search for valleys (27 atoms, 48 bands, 39 irreducible k-points): 2 s on 4 vCPUs (AMD EPYC).", "Together these used 25 vCPU-minutes."]}}